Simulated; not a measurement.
{"film": "CoSi2", "face": "CoSi₂(111)", "precursor": "CoCp(CO)2", "co_reactants": ["SiH3N(CH3)2"], "abbreviations": {"CpH": "cyclopentadiene, C5H6", "Cp": "cyclopentadienyl, C5H5"}, "about": "A calculated cycle of thermal atomic layer deposition (ALD), in growth on one face of the film itself, so it says nothing of nucleation on another material. Its values are calculated, and use a measurement only where they say so. The precursor and the process may never have been tried, and volatility wasn't calculated. * marks an adsorbed species, (g) a gas and (s) a solid. Formulas show which atoms are joined, and no multiple bonds.", "caveat": "In rev-vdW-DF2's tests of this slab with Cl, CO and an adatom, a finer k-mesh than the energies' moved an energy of adsorption by up to 0.02 eV (1.6%), a wider cell (where the site was the same) by 0.01 eV (1.2%), and more held layers by 0.09 eV (7.5%), where the percentages are of those energies' mean size.", "series": ["Thermal ALD on CoSi₂(111) with SiH3N(CH3)2, in which the metal's precursor changes", "Thermal ALD on CoSi₂(111) from CoCp(CO)2, in which the co-reactant changes", "Thermal ALD from CoCp(CO)2 and SiH3N(CH3)2, in which the film or its face changes"], "conditions": "CoCp(CO)2 at 10 Pa for 2 s, then SiH3N(CH3)2 at 100 Pa for 10 s, each followed by 5 s in vacuum.", "method": {"slab": "The slab was cut from the crystal at rev-vdW-DF2's lattice (a = 5.349 Å), and is 10.7 Å thick, with its lowest 50% of atoms held and Si outermost. In rev-vdW-DF2 it had the lowest surface energy of 18 endings of 9 low-index faces that aren't polar, each in its smallest cell, at chemical potentials midway between those of the film's equilibria with its two neighbouring solids.", "dft": "Plane-wave PAW DFT in our DFT code. Each adsorbed fragment and each step was calculated alone on a slab about 11 to 14 Å wide. Learned potentials proposed poses and paths, and rev-vdW-DF2 gave the structures and the adsorbates' harmonic vibrations. r²SCAN+rVV10, optB88-vdW and RPBE are single points on those. optB88-vdW is close kin to rev-vdW-DF2, so their agreement shows little. RPBE has no dispersion, and can leave a molecule unbound on those structures, which acts as a false barrier to its landing, so its kinetics means little for bulky precursors.", "network": "The steps were listed by rule: the loss of each ligand, the scissions of small fragments, chosen transfers of H and of ligands, and the ways to volatile products. A step outside that list may be faster. A metal complex or silane that any of our cycles doses is taken only in the pose in which it lands, even where a step makes it on the face. Some have a form that is lower by 0.2 to about 2 eV, so such a step can be far too slow. A larger ligand breaks down only by the one or two routes that a rough search with the learned potential PET-MAD found easiest, and takes H in one order. That choice matters: for one Ru precursor, adding other cycles' carbon fragments cut the growth 7 to 600 times, and the precursor's own deposition thousands of times.", "rates": "Harmonic transition-state theory, on the adsorbates' own modes less a saddle's lowest, with those under 50 cm⁻¹ raised to that, and ideal gases with their full entropy. There's no tunnelling, and equivalent paths count once. Diffusion and a molecule's landing in its adsorbed state are assumed to have no barrier. An atom joins or leaves a solid, with no barrier, as a bare adatom. On a flat face a lone one usually lies well above the solid, so the last ligand may leave more easily at a real step or island. A metal atom can also do so with one of the face's O, as at a kink, and in a further run with one halogen. Either can give etching, which may or may not be real. Where DFT's layers of a compound film's own elements, or of Al or Zn, gather into islands, atoms also pass straight between those and the solids, which can speed etching as well as growth, though a step's values are a lone adatom's. Other atoms first have to leave theirs.", "simulation": "Our own mean-field rate equations, with 15 sites a nm² and nothing fitted to measurements, ran from the clean face for up to 100 cycles. Residues can go on building up for thousands, so even a growth that isn't marked as still changing may later fall, or stop. By-products never return, one with a metal, Si or B but no C or H leaves no faster than its vapour pressure in that functional allows (where it isn't also a reactant, and the calculated solids and 100 Pa of O2 can make it up; RPBE's is often many powers of ten above the others', and can give false etching), and the face keeps its structure. In a cycle, residues stay on top and block the face, and a solid that their chemical potentials favour is only noted. The precursor was also run by itself, on the steps that all its cycles on this face share, and once more with its metal's carbides, nitrides, oxides and phosphides free to grow and one atomic layer of the film within reach. Any carbon of its own can also become graphite, with no barrier, in a third such run, and in no other. In those three its own O, and its N except on a nitride, are crowded as its other fragments are. No other solid has a surface of its own, so the model can miss the growth of an oxide that ends a real window. The cycles ended sooner only where they repeated exactly, or were very slow to integrate. Any others are marked as still changing if their deposit varied by over 5% plus 0.005 atoms a nm² in the last 30, unless they swing. A swing's mean can depend on the time steps. The metal and each calculated compound of the film's two elements can grow, with no barrier to nucleation or to mixing, though a bare metal atom reaches a compound only through its pure solid, and one atomic layer of the earlier film can react in each cycle, or in the whole of a reactant's run by itself. Many windows rest on that depth. Si or B that nothing takes up stays adsorbed, so its dose limits itself by assumption. Bare foreign adatoms that are under 1e-20 a site name no solid, unless the face also holds islands of them, or bare carbon chains.", "crowding": "A fragment's binding weakens as in DFT's layers of it, or of one with the same two or more atoms other than H, and steeply beyond the densest, which a small cell can make too sharp for a large ligand. Any other, and NH3, is raised by the layer's spreading pressure times its van der Waals footprint, and if it's volatile by at most its binding. Any attraction in DFT's layers is left out, unless single atoms gather into islands. A gas with a calculated vapour pressure counts as volatile above 1e-4 Pa, a sharp switch that can itself start or stop the growth. Only this cycle's own layers lend their curves, so another cycle on this face may crowd the same fragment differently. A molecule that may lie on top of the layer takes almost no room, so one that evaporates slowly can pile up past a layer. A metal complex's saddle is raised as its reactants are, and any other by the mean of its two sides. There are no hydrogen bonds between unlike species, so NH3 and H2O are hindered too much. In 5678 of our rev-vdW-DF2 calculations of a fragment or a saddle in a layer of another, made after this rule was chosen, the mean rise was 0.52 eV, and 0.80 eV by this rule, whose mean error was 0.50 eV (77% of the rises' mean size). 40% of those layers were of O, CO, Cl or F, and 75% on pure metals. A full layer can jam, since a step's products need their whole size in it, which can give a false lack of growth. Growth can be very sensitive to those sizes: making one residue 7% smaller cut one cycle's a hundredfold, and giving fragments that differ only in H their own sizes, in place of one, moved some onsets by over 200 K, in several functionals alike. The model also assumes that H crowds only H, that bare metal atoms crowd only each other, that a co-reactant's own O, N, halogen, Si, B, Al or Zn species crowd only each other (but for O beside a halide or oxide precursor), and that all the rest crowd each other. In DFT's layers those groups do crowd each other. The assumption stands in for a real layer's defects and for reactions on top of it, so the groups' amounts can add up to more than a real face holds. One further run has a single group. Where a layer was calculated in two cells, and its lone fragment binds more strongly in the wider one than in the narrower, that gain is left out, as is any smaller repulsion."}, "checks_against_measurements": ["This model missed our pass mark against published processes (70% of each outcome right, and temperatures within 50 K, better than guessing their median and 75% in order). So did an earlier version, whose cases guided its changes. It ran at its own doses, on flat faces, and is fitted to no case, but wasn't built blind to any. Growth counted, self-limited or not, at any temperature that the paper tried, unless one foreign solid stayed favoured. The figures are rev-vdW-DF2's. Its new cases are too few for a pass. Of 6 processes that grew the metal, it grew it in 3, but all of those are just old cases with one more dose. In 6 that grew an oxide or a nitride, it grew no metal, but nothing else either. For 7 precursors, its temperatures of decomposition were a mean 219 K from the published ones (42% of the absolute temperature; +162 K with its sign), or 120 K (23%; +40 K) if their carbon can become graphite, against 85 K for guessing their median. Many of the published ones are only upper bounds, and one is disputed. On the old cases, which are no test of the changes, it grew the metal in 19 of the 24 that did (RPBE in 4, and rev-vdW-DF2 in 2 if every adsorbate crowds every other), and wrongly in 3 of the 11 that didn't. It was off by 78 K (16%; +58 K) in 18 lowest reported temperatures of growth, against 47 K for guessing, and by 267 K (50%; +255 K) in 8 of decomposition, or 126 K (24%; +37 K) with graphite, against 86 K. Temperatures outside 50 to 650 °C count as those ends, and without graphite 9 of the 15 precursors didn't decompose below 650 °C. Most of the processes that grew the metal burn the ligands of Ru, Rh or Ir, and none confirms the model's growth from a chloride, or of a silicide or an aluminide.", "Against the tabulated enthalpies of 26 whole reactions of 12 precursors (halides, carbonyls and RuO₄), for each molecule of precursor, the mean absolute error was 1.57 eV (47% of the mean size) in rev-vdW-DF2, 1.59 (47%) in r²SCAN+rVV10, 1.94 (57%) in optB88-vdW and 1.76 (52%) in RPBE. Every one was too far uphill in every method, so the methods' spread doesn't show this error. VASP repeated three of them in all but RPBE, and was a further 0.05 to 0.36 eV uphill (2% to 13% of the error). In rev-vdW-DF2, 93 differences between them of over 0.3 eV (5.1 on average) were 15% off, and 95% had the right sign. So rev-vdW-DF2 missed our pass mark (0.5 eV and 15%). For 3 that burn two precursors' ligands, the mean absolute error was 5.53 eV (8.9% of the mean size) in rev-vdW-DF2, 4.46 (7.1%) in r²SCAN+rVV10, 5.67 (9.1%) in optB88-vdW and 4.88 (7.8%) in RPBE. So rev-vdW-DF2 missed our pass mark (the same).", "Against 15 barriers of small molecules on Ru, Rh, Ir and NiAl, derived from measurements (three are those of functionals that match molecular beams, one of them RPBE), the mean absolute error was 0.41 eV (46% of the mean size) in rev-vdW-DF2, 0.50 (55%) in r²SCAN+rVV10, 0.35 (39%) in optB88-vdW and 0.16 (18%) in RPBE. On average rev-vdW-DF2 put the 7 from the gas 0.56 eV (77%) too low, the 5 splittings on the surface 0.29 eV (31%) too low and the 3 recombinations 0.28 eV (22%) too high. In rev-vdW-DF2, 29 differences between them of over 0.2 eV (0.87 on average) were 58% off, and 86% had the right sign. So rev-vdW-DF2 missed our pass mark (0.2 eV and 25%, with differences under 50% off and 85% right in sign). RPBE met it. Trends between faces are barely tested. No measured case had a halogen, a precursor or a large ligand, or was on Mo or a silicide.", "Against 9 binding energies of H, O and small molecules on Ru, Rh and Ir, derived from measurements, the mean absolute error was 0.33 eV (29% of the mean size) in rev-vdW-DF2, 0.49 (43%) in r²SCAN+rVV10, 0.33 (29%) in optB88-vdW and 0.29 (25%) in RPBE. In rev-vdW-DF2, all of them were too strong. RPBE's error is mostly that of NH₃ and two alkanes, which it binds too weakly or not at all. In rev-vdW-DF2, 7 differences between them of over 0.2 eV (0.61 on average) were 25% off, and 100% had the right sign. So rev-vdW-DF2 missed our pass mark (0.2 eV and 25%, with differences under 50% off and 85% right in sign). Trends between faces are barely tested. No measured case had a halogen, a precursor or a large ligand, or was on Mo or a compound."], "this_network": {"fragments": 90, "steps": {"with a saddle": 137, "with no saddle on their lowest proposed path": 2, "with an estimated top": 3, "dropped, since a fragment of theirs falls apart by itself": 1}, "layers": 22}, "how_steps_are_given": "Each functional's list is the reaction energy and the barrier (electronic, in eV), and log10 of the rate constant per second at 200, 300 and 400 °C. All are for the bare face, and count from reactants that lie apart, so crowding changes them. A rate is the constant times each reactant's coverage, and a landing's is for one site at its dose's pressure. The bonds and the prefactor are rev-vdW-DF2's, and the prefactor goes with the electronic barrier at 300 °C. The lists of fastest steps rank only scissions, chosen transfers and desorption, and not additions or most other reverse steps, which may be faster.", "cycle": {"simulation": "rev-vdW-DF2's at 450 °C", "outcome": "self-limited growth, with solid C favoured", "its last cycle's balance for each Co atom, to two figures, without traces but with side reactions, which an endless supply of gas can make huge": "CoCp(CO)2(g) + 2 SiH3N(CH3)2(g) → CoSi2(s) + 0.4 HN(CH3)2(g) + 1.6 CH3NCH2(g) + 2.5 C2H2(g) + 2 CO(g) + 3.7 H2(g)", "route": "One closed route along that cycle's net flows, for one unit of CoSi2. Others run beside it, so its net reaction needn't be the balance.", "net": {"reaction": "CoCp(CO)2(g) + 2 SiH3N(CH3)2(g) → CoSi2(s) + 2 CH3NCH2(g) + 5/2 C2H2(g) + 2 CO(g) + 4 H2(g)", "electronic energy, and free energy at 200, 300 and 400 °C with each gas at 1 bar, in eV": {"rev-vdW-DF2": [8.19, 2.5, 1.49, 0.46], "r²SCAN+rVV10": [8.84, 3.16, 2.14, 1.11], "optB88-vdW": [8.25, 2.56, 1.54, 0.52], "RPBE": [7.45, 1.76, 0.74, -0.28]}, "agreement": "The functionals agree on the sign at 300 °C, where they differ by up to 1.40 eV, or 95% of its mean size.", "by_other_methods": {"about": "Enthalpy at 298 K, partly from measurement. The gases and the solid's free atoms are in each method, in Gaussians, with rev-vdW-DF2's vibrations. The atoms condense by their elements' measured enthalpies of sublimation (CRC Handbook, 2000), and a compound forms from its elements in rev-vdW-DF2. It has no spin–orbit coupling, whose lowering of a heavy atom would put deposition further downhill. No rate or simulation uses it. Against the tabulated enthalpies of 12 reductions of gaseous halides and oxides by H₂, the mean absolute error was 0.46 eV (20% of the mean size) in ωB97M-V, 0.55 (23%) in ωB97M(2) and 0.35 (15%) in CCSD(T). So ωB97M-V missed our pass mark (0.5 eV and 15%). On the 26 reactions by which the slabs' methods were checked, the mean absolute error was 0.72 eV (21% of the mean size) in ωB97M-V, 0.85 (25%) in ωB97M(2) and 0.32 (9.4%) in CCSD(T). On the 3 that burn ligands, the mean absolute error was 1.68 eV (2.7% of the mean size) in ωB97M-V, 1.68 (2.7%) in ωB97M(2) and 0.32 (2.1%) in CCSD(T) (on the 1 that gave a value). No scored case had Rh or Ir. The double hybrid ωB97M(2) can break down on Ni and Co complexes: it gives 4.0 eV for Ni(CO)4 → Ni + 4 CO, over twice CCSD(T)'s 1.9. No scored case had Co.", "enthalpy_at_25_°C_eV": {"ωB97M-V": 5.78, "ωB97M(2)": 8.69}}}, "doses": [{"dose": "CoCp(CO)2", "sum": "CoCp(CO)2(g) + C2* + Si* → CoSi(s) + cyclo[CCCHCHCH]* + C2H2(g) + 2 CO(g)", "steps": [{"step": "CoCp(CO)2(g) → CoCp(CO)2*", "rev-vdW-DF2": [-1.32, 0.0, 3.8, 3.7, 3.7], "r²SCAN+rVV10": [-1.62, 0.0, 3.8, 3.7, 3.7], "optB88-vdW": [-1.33, 0.0, 3.8, 3.7, 3.7], "RPBE": [0.05, 0.05, -2.9, -2.6, -2.3]}, {"step": "CoCp(CO)2* → Co(CO)2* + (Cp)*", "note": "Its top is the highest of several saddles.", "rev-vdW-DF2": [-0.91, 0.69, 6.7, 7.9, 8.7], "r²SCAN+rVV10": [-1.05, 0.84, 5.1, 6.5, 7.5], "optB88-vdW": [-0.71, 0.72, 6.3, 7.5, 8.4], "RPBE": [-0.79, 0.81, 5.4, 6.8, 7.7], "bonds_at_the_saddle": "Co–C 2.05 Å", "log10_prefactor": 13.9}, {"step": "(Cp)* → cyclo[CCHCHCHCH]* + H*", "rev-vdW-DF2": [-0.11, 0.85, 5.9, 7.3, 8.3], "r²SCAN+rVV10": [-0.14, 0.95, 4.9, 6.4, 7.6], "optB88-vdW": [-0.13, 0.81, 6.3, 7.7, 8.6], "RPBE": [-0.15, 0.66, 7.9, 9.0, 9.7], "bonds_at_the_saddle": "C–H 1.58 Å", "log10_prefactor": 14.8}, {"step": "cyclo[CCHCHCHCH]* → cyclo[CCCHCHCH]* + H*", "rev-vdW-DF2": [0.09, 1.04, 3.2, 4.9, 6.1], "r²SCAN+rVV10": [0.01, 1.05, 3.1, 4.8, 6.0], "optB88-vdW": [0.13, 1.12, 2.4, 4.2, 5.5], "RPBE": [0.18, 1.0, 3.7, 5.3, 6.4], "bonds_at_the_saddle": "C–H 1.66 Å", "log10_prefactor": 14.1}, {"step": "Co(CO)2* → Co(CO)* + CO*", "rev-vdW-DF2": [-0.4, 0.05, 12.1, 12.2, 12.3], "r²SCAN+rVV10": [-0.49, 0.02, 12.4, 12.5, 12.5], "optB88-vdW": [-0.44, 0.04, 12.3, 12.4, 12.4], "RPBE": [-0.55, 0.03, 12.4, 12.5, 12.5], "bonds_at_the_saddle": "Co–C 2.34 Å", "log10_prefactor": 12.7}, {"step": "Co(CO)* → Co* + CO*", "rev-vdW-DF2": [0.49, 1.57, -4.2, -1.3, 0.8], "r²SCAN+rVV10": [0.19, 1.36, -1.9, 0.6, 2.4], "optB88-vdW": [0.54, 1.58, -4.2, -1.3, 0.7], "RPBE": [0.53, 1.61, -4.5, -1.6, 0.5], "bonds_at_the_saddle": "Co–C 4.01 Å", "log10_prefactor": 12.5}, {"step": "C2* + H* → CHC*", "rev-vdW-DF2": [-0.5, 0.94, 3.5, 5.1, 6.3], "r²SCAN+rVV10": [-0.44, 1.02, 2.5, 4.4, 5.7], "optB88-vdW": [-0.48, 1.0, 2.8, 4.6, 5.9], "RPBE": [-0.51, 0.93, 3.5, 5.2, 6.4], "bonds_at_the_saddle": "C–H 1.36 Å", "log10_prefactor": 13.4}, {"step": "CHC* + H* → C2H2*", "rev-vdW-DF2": [-0.89, 0.84, 4.1, 5.7, 6.7], "r²SCAN+rVV10": [-0.87, 0.99, 2.5, 4.3, 5.6], "optB88-vdW": [-0.92, 0.82, 4.3, 5.8, 6.9], "RPBE": [-0.88, 0.91, 3.4, 5.0, 6.2], "bonds_at_the_saddle": "C–H 1.81 Å", "log10_prefactor": 13.0}, {"step": "C2H2* → C2H2(g)", "rev-vdW-DF2": [2.49, 2.49, -8.4, -3.9, -0.8], "r²SCAN+rVV10": [2.83, 2.83, -12.0, -6.9, -3.3], "optB88-vdW": [2.39, 2.39, -7.4, -3.1, 0.0], "RPBE": [1.85, 1.85, -1.5, 1.7, 4.0], "log10_prefactor": 18.0}, {"step": "CO* → CO(g)", "times": "2", "rev-vdW-DF2": [1.53, 1.53, 0.5, 3.1, 5.0], "r²SCAN+rVV10": [1.75, 1.75, -1.9, 1.2, 3.3], "optB88-vdW": [1.45, 1.45, 1.3, 3.9, 5.6], "RPBE": [1.16, 1.16, 4.4, 6.4, 7.7], "log10_prefactor": 16.6}, {"step": "Co* → Co(s)", "reaction_energy_eV": {"rev-vdW-DF2": 0.24, "r²SCAN+rVV10": 0.29, "optB88-vdW": 0.21, "RPBE": 0.38}}, {"step": "1/2 Co(s) + Si* → 1/2 CoSi2(s)", "times": "2", "reaction_energy_eV": {"rev-vdW-DF2": -0.63, "r²SCAN+rVV10": -0.51, "optB88-vdW": -0.66, "RPBE": -0.47}}, {"step": "CoSi2(s) → CoSi(s) + Si*", "reaction_energy_eV": {"rev-vdW-DF2": 0.13, "r²SCAN+rVV10": 0.12, "optB88-vdW": 0.24, "RPBE": -0.01}}]}, {"dose": "SiH3N(CH3)2", "sum": "CoSi(s) + 2 SiH3N(CH3)2(g) + cyclo[CCCHCHCH]* → CoSi2(s) + 2 CH3NCH2(g) + 3/2 C2H2(g) + 4 H2(g) + C2* + Si*", "steps": [{"step": "SiH3N(CH3)2(g) → SiH3N(CH3)2*", "times": "2", "rev-vdW-DF2": [-1.0, 0.0, 5.0, 4.9, 4.9], "r²SCAN+rVV10": [-1.15, 0.0, 5.0, 4.9, 4.9], "optB88-vdW": [-1.03, 0.0, 5.0, 4.9, 4.9], "RPBE": [0.07, 0.07, -1.9, -1.5, -1.1]}, {"step": "SiH3N(CH3)2* → SiH2N(CH3)2* + H*", "times": "2", "rev-vdW-DF2": [-1.11, 0.42, 8.5, 9.2, 9.7], "r²SCAN+rVV10": [-1.39, 0.33, 9.5, 10.0, 10.4], "optB88-vdW": [-0.96, 0.49, 7.7, 8.6, 9.2], "RPBE": [-1.11, 0.5, 7.7, 8.5, 9.2], "bonds_at_the_saddle": "Si–H 1.52 Å", "log10_prefactor": 12.9}, {"step": "SiH2N(CH3)2* → SiHN(CH3)2* + H*", "times": "2", "rev-vdW-DF2": [0.05, 0.6, 7.4, 8.4, 9.1], "r²SCAN+rVV10": [-0.06, 0.56, 7.8, 8.7, 9.4], "optB88-vdW": [0.11, 0.64, 6.9, 8.0, 8.8], "RPBE": [0.03, 0.59, 7.5, 8.5, 9.2], "bonds_at_the_saddle": "Si–H 2.15 Å", "log10_prefactor": 13.7}, {"step": "SiHN(CH3)2* → N(CH3)2* + SiH*", "times": "2", "rev-vdW-DF2": [0.0, 0.45, 8.6, 9.3, 9.9], "r²SCAN+rVV10": [-0.26, 0.44, 8.6, 9.4, 10.0], "optB88-vdW": [0.15, 0.53, 7.6, 8.6, 9.3], "RPBE": [-0.1, 0.24, 10.8, 11.2, 11.5], "bonds_at_the_saddle": "N–Si 2.40 Å", "log10_prefactor": 13.3}, {"step": "cyclo[CCCHCHCH]* → CHCHCHCC*", "rev-vdW-DF2": [0.66, 1.59, -3.0, -0.1, 1.9], "r²SCAN+rVV10": [0.57, 1.63, -3.4, -0.5, 1.6], "optB88-vdW": [0.65, 1.52, -2.2, 0.5, 2.4], "RPBE": [0.66, 1.55, -2.6, 0.2, 2.2], "bonds_at_the_saddle": "C–C 2.51 Å", "log10_prefactor": 13.9}, {"step": "CHCHCHCC* → CHCHCH* + C2*", "rev-vdW-DF2": [0.57, 1.18, 0.9, 3.1, 4.6], "r²SCAN+rVV10": [0.48, 1.24, 0.3, 2.6, 4.1], "optB88-vdW": [0.54, 1.16, 1.2, 3.3, 4.7], "RPBE": [0.58, 1.24, 0.3, 2.5, 4.1], "bonds_at_the_saddle": "C–C 2.07 Å", "log10_prefactor": 13.5}, {"step": "N(CH3)2* → CH3NCH2* + H*", "times": "2", "rev-vdW-DF2": [0.3, 1.22, 2.4, 4.4, 5.8], "r²SCAN+rVV10": [0.22, 1.34, 1.1, 3.3, 4.9], "optB88-vdW": [0.34, 1.19, 2.6, 4.6, 6.0], "RPBE": [0.37, 1.15, 3.1, 4.9, 6.3], "bonds_at_the_saddle": "C–H 1.73 Å", "log10_prefactor": 15.1}, {"step": "CH3NCH2* → CH3NCH2(g)", "times": "2", "rev-vdW-DF2": [1.5, 1.5, 3.1, 5.7, 7.6], "r²SCAN+rVV10": [1.77, 1.77, 0.3, 3.4, 5.6], "optB88-vdW": [1.47, 1.47, 3.4, 6.0, 7.8], "RPBE": [0.54, 0.54, 13.0, 13.1, 13.1], "log10_prefactor": 19.0}, {"step": "CHCHCH* → C2H2* + CH*", "rev-vdW-DF2": [0.71, 1.32, -0.7, 1.6, 3.3], "r²SCAN+rVV10": [0.56, 1.36, -1.2, 1.2, 3.0], "optB88-vdW": [0.77, 1.34, -1.0, 1.4, 3.1], "RPBE": [0.85, 1.35, -1.1, 1.3, 3.0], "bonds_at_the_saddle": "C–C 2.37 Å", "log10_prefactor": 13.2}, {"step": "SiH* → Si* + H*", "times": "2", "rev-vdW-DF2": [0.07, 0.89, 4.4, 6.0, 7.1], "r²SCAN+rVV10": [0.19, 1.2, 1.2, 3.3, 4.8], "optB88-vdW": [0.07, 0.84, 5.0, 6.5, 7.5], "RPBE": [0.15, 0.96, 3.7, 5.4, 6.6], "bonds_at_the_saddle": "Si–H 1.60 Å", "log10_prefactor": 13.9}, {"step": "CoSi(s) + Si* → CoSi2(s)", "reaction_energy_eV": {"rev-vdW-DF2": -0.13, "r²SCAN+rVV10": -0.12, "optB88-vdW": -0.24, "RPBE": 0.01}}, {"step": "CH* → C* + H*", "times": "1/2", "rev-vdW-DF2": [0.58, 1.27, 1.2, 3.4, 4.9], "r²SCAN+rVV10": [0.6, 1.39, 0.0, 2.4, 4.0], "optB88-vdW": [0.56, 1.28, 1.2, 3.3, 4.9], "RPBE": [0.62, 1.32, 0.7, 3.0, 4.6], "bonds_at_the_saddle": "C–H 1.63 Å", "log10_prefactor": 14.6}, {"step": "CH* + C* → CHC*", "times": "1/2", "rev-vdW-DF2": [-1.46, 0.41, 9.2, 9.9, 10.4], "r²SCAN+rVV10": [-1.45, 0.52, 8.0, 8.9, 9.5], "optB88-vdW": [-1.51, 0.43, 8.9, 9.7, 10.2], "RPBE": [-1.67, 0.21, 11.3, 11.6, 11.8], "bonds_at_the_saddle": "C–C 2.32 Å", "log10_prefactor": 13.5}, {"step": "CHC* + H* → C2H2*", "times": "1/2", "values": "as above"}, {"step": "C2H2* → C2H2(g)", "times": "3/2", "values": "as above"}, {"step": "2 H* → H2*", "times": "4", "rev-vdW-DF2": [0.66, 1.22, 1.5, 3.9, 5.5], "r²SCAN+rVV10": [0.96, 1.37, -0.1, 2.6, 4.4], "optB88-vdW": [0.55, 1.17, 2.0, 4.3, 5.9], "RPBE": [0.55, 1.21, 1.6, 3.9, 5.6], "bonds_at_the_saddle": "H–H 0.77 Å", "log10_prefactor": 14.6}, {"step": "H2* → H2(g)", "times": "4", "rev-vdW-DF2": [0.05, 0.05, 11.2, 11.2, 11.1], "r²SCAN+rVV10": [0.04, 0.04, 11.3, 11.3, 11.2], "optB88-vdW": [0.06, 0.06, 11.1, 11.1, 11.0], "RPBE": [-0.01, 0.0, 11.9, 11.7, 11.6], "log10_prefactor": 11.6}]}]}, "competing_reactions": {"fastest_steps_of_each_reactant_and_ligand": {"CoCp(CO)2*": [{"step": "CoCp(CO)2* → Co(CO)2* + (Cp)*", "values": "as above"}, {"step": "CoCp(CO)2* → CoCp(CO)2(g)", "rev-vdW-DF2": [1.32, 1.32, 5.0, 7.3, 8.9], "r²SCAN+rVV10": [1.62, 1.62, 1.8, 4.7, 6.6], "optB88-vdW": [1.33, 1.33, 5.0, 7.3, 8.9], "RPBE": [-0.05, 0.0, 13.0, 13.1, 13.1], "log10_prefactor": 18.9}, {"step": "CoCp(CO)2* → Co(cyclo[CCHCHCHCH])(CO)2* + H*", "rev-vdW-DF2": [-0.03, 0.79, 5.6, 6.8, 7.7], "r²SCAN+rVV10": [-0.16, 0.64, 7.2, 8.1, 8.8], "optB88-vdW": [0.01, 0.96, 3.8, 5.3, 6.4], "RPBE": [0.11, 1.02, 3.1, 4.8, 5.9], "bonds_at_the_saddle": "C–H 1.38 Å", "log10_prefactor": 13.8}], "SiH3N(CH3)2*": [{"step": "SiH3N(CH3)2* → SiH3N(CH3)2(g)", "rev-vdW-DF2": [1.0, 1.0, 8.4, 10.0, 11.1], "r²SCAN+rVV10": [1.15, 1.15, 6.9, 8.8, 10.1], "optB88-vdW": [1.03, 1.03, 8.0, 9.7, 10.9], "RPBE": [-0.07, 0.0, 13.0, 13.1, 13.1], "log10_prefactor": 18.8}, {"step": "SiH3N(CH3)2* → SiH2N(CH3)2* + H*", "values": "as above"}, {"step": "SiH3N(CH3)2* → N(CH3)2* + SiH3*", "note": "Its top isn't a converged saddle, but is held where a learned potential's was.", "rev-vdW-DF2": [-0.55, 0.7, 6.3, 7.4, 8.3], "r²SCAN+rVV10": [-0.73, 0.73, 6.0, 7.2, 8.1], "optB88-vdW": [-0.43, 0.78, 5.5, 6.8, 7.7], "RPBE": [-0.52, 0.62, 7.2, 8.2, 8.9], "log10_prefactor": 13.6}], "(Cp)*": [{"step": "(Cp)* → cyclo[CCHCHCHCH]* + H*", "values": "as above"}, {"step": "(Cp)* → CHCHCHCHCH*", "rev-vdW-DF2": [-0.07, 0.92, 3.6, 5.2, 6.3], "r²SCAN+rVV10": [-0.16, 0.93, 3.4, 5.1, 6.2], "optB88-vdW": [-0.09, 0.93, 3.5, 5.1, 6.2], "RPBE": [0.03, 1.0, 2.7, 4.5, 5.7], "bonds_at_the_saddle": "C–C 2.15 Å", "log10_prefactor": 13.2}], "CO*": [{"step": "CO* → CO(g)", "values": "as above"}, {"step": "CO* → C* + O*", "rev-vdW-DF2": [1.48, 2.15, -10.5, -6.6, -3.9], "r²SCAN+rVV10": [1.55, 2.27, -11.8, -7.7, -4.8], "optB88-vdW": [1.4, 2.08, -9.8, -6.0, -3.3], "RPBE": [1.83, 2.54, -14.7, -10.0, -6.8], "bonds_at_the_saddle": "C–O 1.89 Å", "log10_prefactor": 12.3}]}, "the_precursor_alone": {"about": "One dose and purge of the precursor on the clean face at 400 °C, in rev-vdW-DF2's simulation.", "gases_given_off_less_taken_up_per_nm2": {"CO(g)": 7.3, "CoCp(CO)2(g)": -3.6, "H2(g)": 3.6, "C2H2(g)": 0.11, "CpH(g)": 0.012}, "left_on_each_nm2": {"cyclo[CCCHCHCH]*": 3.6, "Si*": 1.3}, "one_of_its_routes": "CoSi2(s) + CoCp(CO)2(g) → 2 CoSi(s) + cyclo[CCCHCHCH]* + 2 CO(g) + H2(g)", "steps": [{"step": "CoCp(CO)2(g) → CoCp(CO)2*", "values": "as above"}, {"step": "CoCp(CO)2* → Co(CO)2* + (Cp)*", "values": "as above"}, {"step": "(Cp)* → cyclo[CCHCHCHCH]* + H*", "values": "as above"}, {"step": "cyclo[CCHCHCHCH]* → cyclo[CCCHCHCH]* + H*", "values": "as above"}, {"step": "Co(CO)2* → Co(CO)* + CO*", "values": "as above"}, {"step": "Co(CO)* → Co* + CO*", "values": "as above"}, {"step": "CO* → CO(g)", "times": "2", "values": "as above"}, {"step": "2 H* → H2*", "values": "as above"}, {"step": "H2* → H2(g)", "values": "as above"}, {"step": "Co* → Co(s)", "values": "as above"}, {"step": "CoSi2(s) → CoSi(s) + Si*", "times": "2", "values": "as above"}, {"step": "1/2 Co(s) + Si* → 1/2 CoSi2(s)", "times": "2", "values": "as above"}]}, "by_thermodynamics": {"about": "Each reactant's most favourable overall reaction by itself or with the film, whatever its rate, among the calculated solids and this network's gases, by rev-vdW-DF2's free energy at 300 °C.", "CoCp(CO)2": {"reaction": "9 CoSi2(s) + CoCp(CO)2(g) → 10 CoSi(s) + SiO2(s) + 7 SiC(s) + 5/2 H2(g)", "electronic energy, and free energy at 200, 300 and 400 °C with each gas at 1 bar, in eV": {"rev-vdW-DF2": [-9.93, -10.2, -10.16, -10.11], "r²SCAN+rVV10": [-10.56, -10.84, -10.8, -10.74], "optB88-vdW": [-10.26, -10.53, -10.5, -10.44], "RPBE": [-6.83, -7.1, -7.07, -7.01]}, "agreement": "The functionals agree on the sign at 300 °C, where they differ by up to 3.73 eV, or 39% of its mean size."}, "SiH3N(CH3)2": {"reaction": "7/4 CoSi2(s) + SiH3N(CH3)2(g) → 1/4 Si3N4(s) + 7/4 CoSi(s) + 2 SiC(s) + 9/2 H2(g)", "electronic energy, and free energy at 200, 300 and 400 °C with each gas at 1 bar, in eV": {"rev-vdW-DF2": [-1.85, -4.07, -4.39, -4.71], "r²SCAN+rVV10": [-1.9, -4.12, -4.44, -4.76], "optB88-vdW": [-1.97, -4.19, -4.51, -4.83], "RPBE": [-0.74, -2.96, -3.28, -3.61]}, "agreement": "The functionals agree on the sign at 300 °C, where they differ by up to 1.23 eV, or 30% of its mean size."}}, "decomposition_in_the_gas": {"method": "Single points in Gaussian bases in our DFT code, on PBE0-D3(BJ) structures, for the single steps that a search with the learned potential OrbMol-v2 found likeliest. Saddles have transition-state theory's rates, and bonds that break without one a ceiling, from rejoining at every collision. The rates are for 10 Pa of the vapour in 100 Pa of N2, and are forward ones alone, so less is lost where the products rejoin. Surfaces, chains and routes of several steps aren't counted, and can be far faster. Against 5 measured rates of silanes' and aluminium alkyls' eliminations at high pressure, the rates were off by a mean factor of 18.1 in ωB97M-V, 19.8 in PBE0-D3(BJ) and 86.0 in r²SCAN-D4. As free-energy barriers, in ωB97M-V, 8 differences between them of over 0.2 eV (0.68 on average) were 29% off, and 100% had the right sign. So ωB97M-V missed our pass mark (tenfold, with differences under 50% off and 85% right in sign). No transition metal's rate was checked, nor the slowing at low pressure. These rates aren't in the simulation.", "CoCp(CO)2": {"fastest_at_400_°C": "CoCp(CO)2 → CoCp(CO) + CO", "doubts": ["Some of these results are doubtful; see the notes after them."], "log10 of a ceiling on the calculated channels' forward rate per second at 200, 300 and 400 °C": {"ωB97M-V": [4.1, 5.4, 6.0], "PBE0-D3(BJ)": [2.8, 4.5, 5.5], "r²SCAN-D4": [-2.6, 1.0, 3.4], "ωB97M(2)": [-14.5, -8.8, -4.8], "CCSD(T)": [-1.1, 2.2, 4.2]}, "notes_on_the_results": {"doubts": ["The fastest channel, CoCp(CO)2 → CoCp(CO) + CO, needs a change of spin, so its real rate may be lower by many powers of ten.", "ωB97M-V's energy of CoCp(CO)2 → CoCp(CO) + CO is 66 kJ/mol below CCSD(T)'s 187 (both electronic), so the main value is unsure.", "The energy of CoCp(CO)2 → CoCp(CO) + CO by ωB97M(2) lies 108 kJ/mol outside the other functionals' 121 to 201 (all electronic). Either side may be wrong."]}}, "SiH3N(CH3)2": {"fastest_at_400_°C": "SiH3N(CH3)2 → SiHN(CH3)2 + H2", "log10 of the calculated channels' forward rate per second at 200, 300 and 400 °C": {"ωB97M-V": [-14.8, -9.8, -6.3], "PBE0-D3(BJ)": [-13.4, -8.7, -5.3], "r²SCAN-D4": [-12.9, -8.3, -4.9], "ωB97M(2)": [-15.8, -10.6, -7.0], "CCSD(T)": [-15.0, -10.0, -6.5]}}}}, "simulated_growth": {"about": "Simulated every 25 °C. Growth is the metal's atoms a nm² in the last cycle, and counts from 0.15. It's unlimited, as in chemical vapour deposition, if it's over 30 or if a dose of the precursor by itself still deposits over a quarter as much after 200 to 1,900 s of it, on the shared steps, which lack any traps or routes that this cycle's add. That deposit may then still be changing, by tenfold or more. What one reactant deposits otherwise is named at about that share, and etching is a net loss of the metal. Such rates assume an endless supply of gas. Self-limited growth needn't be saturated, since the cycle may clear the residues that stop a reactant by itself. A window is where growth is self-limited, the metal's share of the deposit is within 9 at.% of the film's, the precursor doesn't go on depositing with its residues, and no foreign solid is named. One is named only if it's favoured at the end of every dose (in unlimited growth, of the precursor's), among the elements and the incomplete set of compounds, nearly all binary, that were calculated. The face also has to hold over one atom a nm² of each of its foreign elements, even if only in whole ligands, so a solid may be favoured within a window too. Of several, the one that gains most for each of its atoms is named, though another may be more stable. Where the cycles swing, and no solid passes that test in all of them, one that passes it in over half of them is named. Here the precursor by itself gets up to 2,900 s, which end in up to 600 doses of 2 s. All four functionals put every checked deposition from a halide, a carbonyl or RuO4 too far uphill, by about half of its enthalpy's mean size, so a lack of growth, or etching, may be false even where they agree.", "doubt": "Any metal from the precursor by itself grows at this compound face's rates, though it would soon cover the face, so such growth may be false. The precursor's carbon has no sink in the model's main runs, so any that stays shuts the face, and limits the growth by assumption. A lack of deposition by the precursor alone, or a window's upper end, is therefore no sign that it's stable. In the other limit, if its carbon can also become graphite with no barrier, which may be too easy, the precursor alone first goes on depositing at 375 °C in rev-vdW-DF2. Only bare C atoms and chains become graphite, so any other fragments can jam the face, and delay that by over 100 K.", "rev-vdW-DF2": {"outcomes": {"50 °C": "no growth of CoSi2", "75 to 425 °C": "no growth of CoSi2, with solid C favoured", "450 to 525 °C": "self-limited growth, with solid C favoured", "550 to 575 °C": "self-limited growth, with solid C favoured; the precursor by itself deposits more if its residues can form Co3C (which is unstable to its elements at 300 °C, and so stands for an impure film)", "600 °C": "self-limited growth; the precursor by itself deposits more if its residues can form Co3C (which is unstable to its elements at 300 °C, and so stands for an impure film)", "625 to 650 °C": "self-limited growth; a dose converts or removes nearly all of the main solid within reach, so the amounts may depend on that assumed depth; the precursor by itself deposits more if its residues can form Co3C (which is unstable to its elements at 300 °C, and so stands for an impure film)"}, "°C": [100, 150, 200, 250, 300, 350, 400], "Co in a cycle": [0, 0.0086, 0, 0, 0, 0, 0.04], "Si in a cycle": [0, 0.011, 0, 0, 0, 0, 0.081], "Co from the precursor alone, with no sink for its carbon": [0, 0, 0, 0, 0, 0, 0], "Co from the precursor alone, if its residues can form solids, and its carbon graphite, with no barrier": [0, 0, 0, 0, 0, 0.094, 1.3], "still_changing_in_the_last_cycle": "175 °C", "earlier_cycles_that_did_grow_where_the_last_doesn't,_if_ten_or_more": {"200 °C": 11}, "C left in broken ligands by its first dose": [17, 15, 12, 11, 13, 15, 18], "at_400_°C_where_the_cycles_give_no_growth": {"left_on_each_nm2": {"Si*": 16, "cyclo[CCCHCHCH]*": 3.6}, "most_limiting_step": "C2H2* → C2H2(g), in the dose and purge of SiH3N(CH3)2. Its barrier on the bare face is 2.49 eV. Made ten times faster both ways, it raises the growth a few cycles later from 0.04 to 0.11, the most of 29 tried that pile up no residue. Over the last 20 of 200 more cycles the mean growth is 0.11 with that haste, and 0.04 without."}}, "r²SCAN+rVV10": {"outcomes": {"50 to 100 °C": "no growth of CoSi2", "125 to 425 °C": "no growth of CoSi2, with solid C favoured", "450 to 500 °C": "self-limited growth, with solid C favoured", "525 to 650 °C": "self-limited growth, with solid C favoured; the precursor by itself deposits more if its residues can form Co3C (which is unstable to its elements at 300 °C, and so stands for an impure film)"}, "°C": [100, 150, 200, 250, 300, 350, 400], "Co in a cycle": [0, 0, 0, 0, 0, 0, 0.019], "Si in a cycle": [0, 0.0093, 0, 0, 0, 0, 0.037], "Co from the precursor alone, with no sink for its carbon": [0, 0, 0, 0, 0, 0, 0], "Co from the precursor alone, if its residues can form solids, and its carbon graphite, with no barrier": [0, 0, 0, 0, 0.0055, 0.22, 2.5], "still_changing_in_the_last_cycle": "175 °C", "earlier_cycles_that_did_grow_where_the_last_doesn't,_if_ten_or_more": {"200 °C": 10}, "C left in broken ligands by its first dose": [11, 12, 16, 19, 24, 22, 19], "at_400_°C_where_the_cycles_give_no_growth": {"left_on_each_nm2": {"Si*": 16, "cyclo[CCCHCHCH]*": 3.6}, "most_limiting_step": "C2H2* → C2H2(g), in the dose and purge of SiH3N(CH3)2. Its barrier on the bare face is 2.83 eV. Made ten times faster both ways, it raises the growth a few cycles later from 0.019 to 0.062, the most of 25 tried that pile up no residue. Over the last 20 of 200 more cycles the mean growth is 0.063 with that haste, and 0.019 without."}}, "optB88-vdW": {"outcomes": {"50 to 75 °C": "no growth of CoSi2", "100 to 425 °C": "no growth of CoSi2, with solid C favoured", "450 to 575 °C": "self-limited growth, with solid C favoured", "600 to 650 °C": "self-limited growth; the precursor by itself deposits more if its residues can form Co3C (which is unstable to its elements at 300 °C, and so stands for an impure film)"}, "°C": [100, 150, 200, 250, 300, 350, 400], "Co in a cycle": [0, 0.032, 0.011, 0, 0, 0, 0.035], "Si in a cycle": [0, 0.065, 0.021, 0, 0, 0, 0.069], "Co from the precursor alone, with no sink for its carbon": [0, 0, 0, 0, 0, 0, 0], "Co from the precursor alone, if its residues can form solids, and its carbon graphite, with no barrier": [0, 0, 0, 0, 0.0053, 0.24, 2.6], "still_changing_in_the_last_cycle": "150 to 250 °C", "earlier_cycles_that_did_grow_where_the_last_doesn't,_if_ten_or_more": {"175 °C": 20, "250 °C": 14, "275 °C": 11}, "where_the_layer_swings_from_cycle_to_cycle_so_that_the_last_ones'_mean_is_given": "475 °C", "C left in broken ligands by its first dose": [19, 14, 12, 11, 11, 15, 18], "at_400_°C_where_the_cycles_give_no_growth": {"left_on_each_nm2": {"Si*": 16, "cyclo[CCCHCHCH]*": 3.6}, "most_limiting_step": "C2H2* → C2H2(g), in the dose and purge of SiH3N(CH3)2. Its barrier on the bare face is 2.39 eV. Made ten times faster both ways, it raises the growth a few cycles later from 0.035 to 0.095, the most of 21 tried that pile up no residue. Over the last 20 of 200 more cycles the mean growth is 0.096 with that haste, and 0.035 without."}}, "RPBE": {"outcomes": {"50 to 650 °C": "no growth of CoSi2"}, "°C": [100, 150, 200, 250, 300, 350, 400], "Co in a cycle": [0, 0, 0, 0, 0, 0, 0], "Si in a cycle": [0, 0, 0, 0, 0, 0, 0], "Co from the precursor alone, with no sink for its carbon": [0, 0, 0, 0, 0, 0, 0], "Co from the precursor alone, if its residues can form solids, and its carbon graphite, with no barrier": [0, 0, 0, 0, 0, 0, 0], "C left in broken ligands by its first dose": [0, 0, 0, 0, 0, 0, 0], "at_400_°C_where_the_cycles_give_no_growth": {"left_on_each_nm2": {"Si*": 7.3}, "most_limiting_step": "CoCp(CO)2* → Co(CO)2* + (Cp)*, in the dose and purge of CoCp(CO)2. Its barrier on the bare face is 0.81 eV. Made ten times faster both ways, it raises the growth a few cycles later from 8.8e-07 to 5.7e-06, the most of 31 tried that pile up no residue. Over the last 20 of 200 more cycles the mean growth is 5.7e-06 with that haste, and 8.7e-07 without."}}, "rev-vdW-DF2, if every adsorbate crowds every other": {"50 to 75 °C": "no growth of CoSi2", "100 to 175 °C": "no growth of CoSi2, with solid C favoured", "200 to 325 °C": "no growth of CoSi2", "350 °C": "no growth of CoSi2, with solid C favoured", "375 to 425 °C": "no growth of CoSi2", "450 to 650 °C": "no growth of CoSi2; the precursor by itself deposits more if its residues can form Co3C (which is unstable to its elements at 300 °C, and so stands for an impure film)"}}, "one_simulated_cycle": {"about": "Cycle 6 of rev-vdW-DF2's simulation at 450 °C, on each nm². Only the largest amounts are given.", "doses": [{"dose": "CoCp(CO)2", "gases_given_off_less_taken_up": {"CO(g)": 0.65, "CoCp(CO)2(g)": -0.33, "C2H2(g)": 0.29, "H2(g)": 0.035}, "left_after_its_purge": {"Si*": 16, "cyclo[CCCHCHCH]*": 3.6}, "change_in_solids": {"CoSi(s)": 0.45, "CoSi2(s)": -0.12}}, {"dose": "SiH3N(CH3)2", "gases_given_off_less_taken_up": {"H2(g)": 1.2, "SiH3N(CH3)2(g)": -0.65, "C2H2(g)": 0.53, "CH3NCH2(g)": 0.51, "HN(CH3)2(g)": 0.13, "HCN(g)": 0.013}, "left_after_its_purge": {"Si*": 16, "cyclo[CCCHCHCH]*": 3.3, "C2*": 0.3}, "change_in_solids": {"CoSi2(s)": 0.45, "CoSi(s)": -0.45}}]}, "simulated_window_up_to_400_°C": {"rev-vdW-DF2": "none", "r²SCAN+rVV10": "none", "optB88-vdW": "none", "RPBE": "none", "agreement": "No functional has one.", "rev-vdW-DF2, if every adsorbate crowds every other": "none"}}